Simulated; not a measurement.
{"formula": "Ca4La2As3O2", "space_group": "I4/mmm", "property": "electric field gradients and quadrupole couplings", "method": {"name": "r²SCAN", "program": "dft", "known_error": "In our tests on 74 crystals, 83 quadrupole couplings of various elements lay typically 10% from the measured ones, and within 25% four times in five, though small ones can be far off."}, "notes": ["The gradients are for atoms at rest. Vzz is the tensor's principal value of largest size. A coupling is the size of eQVzz/h, for the isotope's tabulated quadrupole moment Q (Stone, IAEA, INDC(NDS)-0833, 2021). A site's number counts its element's sites in the structure's order."], "caution": "Some of these results are doubtful; see the notes after them.", "values": {"sites": {"Ca": {"Vzz_1e21_V_per_m2": -4.09, "asymmetry": 0.27, "isotope": "43Ca", "quadrupole_coupling_size_MHz": 4.03, "highest_NQR_line_MHz": 0.858}, "La": {"Vzz_1e21_V_per_m2": -13.3, "asymmetry": 0.0, "isotope": "139La", "quadrupole_coupling_size_MHz": 66.0, "highest_NQR_line_MHz": 14.1}, "As1": {"Vzz_1e21_V_per_m2": 0.76, "asymmetry": 0.0, "Vzz_axis": "along c", "isotope": "75As", "quadrupole_coupling_size_MHz": 5.71, "highest_NQR_line_MHz": 2.86}, "As2": {"Vzz_1e21_V_per_m2": -1.28, "asymmetry": 0.0, "Vzz_axis": "along c (towards a neighbouring La)", "isotope": "75As", "quadrupole_coupling_size_MHz": 9.6, "highest_NQR_line_MHz": 4.8}, "O": {"Vzz_1e21_V_per_m2": -0.43, "asymmetry": 0.0, "isotope": "17O", "quadrupole_coupling_size_MHz": 0.263, "highest_NQR_line_MHz": 0.079}}}, "structure": {"cell": {"a": 4.562, "c": 24.432}, "sites": [["Ca", "8g", 0, 0.5, 0.0792], ["La", "4e", 0, 0, 0.3048], ["As", "2a", 0, 0, 0], ["As", "4e", 0, 0, 0.1743], ["O", "4e", 0, 0, 0.4021]], "relaxed_in": "r²SCAN", "starting_structure": "a calculated one from the Alexandria database"}, "ground_state": {"method": "r²SCAN", "program": "dft", "energy_above_hull_meV_per_atom": 28, "magnetic_order": "none"}, "notes_on_the_results": {"notes": ["By Löwdin's projections, As1's p orbital along the axis of Vzz holds 1.41 electrons, and the two across it 1.46 each on average; As2's p orbital along the axis of Vzz holds 1.40 electrons, and the two across it 1.35 each on average. These counts move charge from anions to cations, so they compare only between sites with like neighbours, and to about 0.03 electron. In our tests an imbalance of under 0.2 electron followed the gradient poorly.", "At Ca, La and O, a coarser mesh of k-points may change the gradient by up to a quarter, or by 0.04 × 10²¹ V/m² where it is small."]}, "run_times": {"this_property": ["r²SCAN single point with electric field gradients (11 atoms, 800 k-points): 12 s on 16 vCPUs (AMD EPYC).", "r²SCAN single point with electric field gradients (11 atoms, 400 k-points): 27 s on 4 vCPUs (AMD EPYC).", "r²SCAN single point (11 atoms, 400 k-points): 31 s on 4 vCPUs (AMD EPYC).", "Together these used 7.1 vCPU-minutes."]}}